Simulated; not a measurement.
{"series": "Guests in VSi₂, on the V site", "what_changes": "the guest", "about": "These values are gathered from the members' own records, and the series may have further members that aren't given here. A pair of members is compared in the methods that have both. The methods disagree on it if two put it in opposite orders, each by more than any stated margin, and it's otherwise too close to tell if one is within that margin. Signs are counted likewise. A percentage is null where the mean size is within the margin. Agreement between methods doesn't show that they're right.", "quantities": [{"quantity": "the solution energy from the guest's element, with the replaced atom going to its own pure element, in eV", "methods_and_checks": ["The other methods are single points. These solution energies haven't been checked against measurements."], "members": [{"member": "Li"}, {"member": "Be"}, {"member": "Na"}, {"member": "Mg"}, {"member": "Al"}, {"member": "K"}, {"member": "Ca"}, {"member": "Sc"}, {"member": "Ti"}, {"member": "Cr"}, {"member": "Mn"}, {"member": "Fe"}, {"member": "Co"}, {"member": "Ni"}, {"member": "Cu"}, {"member": "Zn"}, {"member": "Ga"}, {"member": "Ge"}, {"member": "Y"}, {"member": "Zr"}, {"member": "Nb"}, {"member": "Mo"}, {"member": "Ru"}, {"member": "Rh"}, {"member": "Pd"}, {"member": "Ag"}, {"member": "Cd"}, {"member": "In"}, {"member": "Sn"}, {"member": "Sb"}, {"member": "La"}, {"member": "Hf"}, {"member": "Ta"}, {"member": "Re"}, {"member": "Os"}, {"member": "Ir"}, {"member": "Pt"}, {"member": "Au"}, {"member": "Bi"}]}, {"quantity": "the migration barrier of the guest and a vacancy as a pair, along the easiest direction, in eV", "methods_and_checks": ["The other methods are single points. In compounds, activation energies were on average 51% off the measured ones, and 9 of 10 were too high. That misses our mark for the values."], "members": [{"member": "Sc"}, {"member": "Ti"}, {"member": "V (the host's own)"}, {"member": "Cr"}, {"member": "Mn"}, {"member": "Fe"}, {"member": "Co"}, {"member": "Ni"}, {"member": "Cu"}, {"member": "Y"}, {"member": "Zr"}, {"member": "Nb"}, {"member": "Mo"}, {"member": "Ru"}, {"member": "Rh"}, {"member": "Pd"}, {"member": "Ag"}, {"member": "Hf"}, {"member": "Ta"}, {"member": "Re"}, {"member": "Os"}, {"member": "Ir"}, {"member": "Pt"}, {"member": "Au"}]}, {"quantity": "the activation energy at a fixed concentration of vacancies, in eV", "methods_and_checks": ["The other methods are single points. In compounds, activation energies were on average 51% off the measured ones, and 9 of 10 were too high. That misses our mark for the values."], "members": [{"member": "Sc"}, {"member": "Ti"}, {"member": "Cr"}, {"member": "Mn"}, {"member": "Fe"}, {"member": "Co"}, {"member": "Ni"}, {"member": "Cu"}, {"member": "Y"}, {"member": "Zr"}, {"member": "Nb"}, {"member": "Mo"}, {"member": "Ru"}, {"member": "Rh"}, {"member": "Pd"}, {"member": "Ag"}, {"member": "Hf"}, {"member": "Ta"}, {"member": "Re"}, {"member": "Os"}, {"member": "Ir"}, {"member": "Pt"}, {"member": "Au"}]}, {"quantity": "the binding energy of the lowest pair of the guest and a vacancy, positive where they attract, in eV", "methods_and_checks": ["The other methods are single points. In compounds, activation energies were on average 51% off the measured ones, and 9 of 10 were too high. That misses our mark for the values."], "members": [{"member": "Sc"}, {"member": "Ti"}, {"member": "Cr"}, {"member": "Mn"}, {"member": "Fe"}, {"member": "Co"}, {"member": "Ni"}, {"member": "Cu"}, {"member": "Y"}, {"member": "Zr"}, {"member": "Nb"}, {"member": "Mo"}, {"member": "Ru"}, {"member": "Rh"}, {"member": "Pd"}, {"member": "Ag"}, {"member": "Hf"}, {"member": "Ta"}, {"member": "Re"}, {"member": "Os"}, {"member": "Ir"}, {"member": "Pt"}, {"member": "Au"}]}]}